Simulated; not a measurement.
{"material": "amorphous Be₀.₉Lu₀.₁O₀.₆₄N₀.₂₇ on GaN", "family": "amorphous insulators on GaN and silicon carbide", "design": {"channel": "GaN", "host": "Be", "guest": "Lu", "share": 0.1, "nitrogen": 0.3}, "what": "one periodic stack of amorphous Be₀.₉Lu₀.₁O₀.₆₄N₀.₂₇ and GaN(0001), with two interfaces", "formula": "Be72Ga120Lu8H18N144O57", "method": "Quenched from the melt with the learned potential PET-MAD, and partly relaxed in r²SCAN with the channel's inner planes held. The barriers use this stack's line-up, HSE06 edges for the channel, and dielectric-dependent PBE0 edges for the vibrating glass. The channel is two mirrored halves, whose backs are capped with hydrogen and face each other across a gap.", "check_against_measurements": {"summary": "Barriers for holes were compared with 18 photoemission values from three groups, mostly of simple oxides on GaN. A change of insulator within one group's values was 0.63 eV off, against 1.03 eV for predicting no change, but among the metal oxides alone it was hardly better than predicting no change. Barriers for electrons failed the same check (1.6 eV off, no better than no change), and oxynitrides, the interface's own dipole and the other properties are unchecked.", "properties": {"barrier for holes": {"bar": "missed, with an error in a change of 0.63 eV, where 0.5 was allowed and predicting no change gives 1.03", "least_change_taken_as_resolved": "0.65 eV"}}, "failed": {"barrier for electrons": "an error in a change of 1.63 eV, against a bar of 0.50 and 1.60 for predicting no change"}}, "known_limit": "Against 12 measured cases on GaN and SiC, ten of this method's conduction edges were within about 0.8 eV, as often high as low. MgO's was about 3 eV too low, and that of an oxide of Al and Ti 1.5 eV too high. So a change in the barrier for electrons between insulators was no better than predicting none.", "caveats": ["By our own rule, a cell is partly crystallised if its cations' strongest Bragg peak is over half a perfect crystal's. Glassy ones have 0.15 to 0.4 of it, and some lie between.", "The hybrid's gaps of these glasses can miss those of real films by about 2 eV either way. Silica's is 9.9 eV against a measured 8.9 (Afanas'ev and Stesmans, 2000), and MgO's barriers on GaN are 2.3 eV for holes and 0.1 for electrons, against a measured 1.2 and 2.8 (Supardan and colleagues, 2019)."], "quench_ps": 13.8, "partly_crystallised": false, "strongest_bragg_peak_of_the_cations": 0.133, "barriers_ev": {"electrons": 1.956, "holes": 0.622}, "r2scan_gap_at_one_k_point_ev": 2.058, "largest_force_left_ev_angstrom": 0.098, "structure_from_learned_potential": {"lattice_angstrom": [[9.567, 5.524, 0.0], [-9.567, 5.524, 0.0], [0.0, 0.0, 44.963]], "sites_fractional": [["Ga", 0.0036, 0.5017, 0.616], ["Ga", 0.1683, 0.8422, 0.6247], ["Ga", 0.0077, 0.0151, 0.6293], ["Ga", 0.1714, 0.3412, 0.6221], ["Ga", 0.3434, 0.6779, 0.6276], ["Ga", 0.3367, 0.1744, 0.6203], ["Ga", 0.506, 0.5076, 0.6239], ["Ga", 0.6745, 0.8358, 0.6233], ["Ga", 0.5032, 0.0038, 0.6243], ["Ga", 0.6653, 0.3293, 0.6257], ["Ga", 0.8363, 0.664, 0.6241], ["Ga", 0.8273, 0.1657, 0.6216], ["N", 0.1717, 0.673, 0.6117], ["N", 0.3339, 0.003, 0.6086], ["N", 0.1688, 0.173, 0.6092], ["N", 0.3396, 0.5099, 0.6102], ["N", 0.5078, 0.8386, 0.6099], ["N", 0.5058, 0.3421, 0.6096], ["N", 0.6732, 0.6693, 0.6091], ["N", 0.8397, 0.0028, 0.6102], ["N", 0.6638, 0.169, 0.6077], ["N", 0.8346, 0.498, 0.6093], ["N", 0.9997, 0.8396, 0.6124], ["N", 0.999, 0.3329, 0.6086], ["Ga", 0.1702, 0.67, 0.5661], ["Ga", 0.3342, 0.0003, 0.5658], ["Ga", 0.1658, 0.1662, 0.5661], ["Ga", 0.335, 0.5021, 0.5667], ["Ga", 0.5015, 0.8345, 0.5667], ["Ga", 0.5014, 0.3351, 0.5661], ["Ga", 0.6672, 0.6671, 0.566], ["Ga", 0.8346, 0.9995, 0.5666], ["Ga", 0.6654, 0.1667, 0.5655], ["Ga", 0.8311, 0.4992, 0.5654], ["Ga", 0.9999, 0.8352, 0.5676], ["Ga", 0.9995, 0.3314, 0.5648], ["N", 0.0, 0.5, 0.552], ["N", 0.1667, 0.8333, 0.552], ["N", 0.0, 0.0, 0.552], ["N", 0.1667, 0.3333, 0.552], ["N", 0.3333, 0.6667, 0.552], ["N", 0.3333, 0.1667, 0.552], ["N", 0.5, 0.5, 0.552], ["N", 0.6667, 0.8333, 0.552], ["N", 0.5, 0.0, 0.552], ["N", 0.6667, 0.3333, 0.552], ["N", 0.8333, 0.6667, 0.552], ["N", 0.8333, 0.1667, 0.552], ["Ga", 0.0, 0.5, 0.5085], ["Ga", 0.1667, 0.8333, 0.5085], ["Ga", 0.0, 0.0, 0.5085], ["Ga", 0.1667, 0.3333, 0.5085], ["Ga", 0.3333, 0.6667, 0.5085], ["Ga", 0.3333, 0.1667, 0.5085], ["Ga", 0.5, 0.5, 0.5085], ["Ga", 0.6667, 0.8333, 0.5085], ["Ga", 0.5, 0.0, 0.5085], ["Ga", 0.6667, 0.3333, 0.5085], ["Ga", 0.8333, 0.6667, 0.5085], ["Ga", 0.8333, 0.1667, 0.5085], ["N", 0.1667, 0.6667, 0.4942], ["N", 0.3333, 1.0, 0.4942], ["N", 0.1667, 0.1667, 0.4942], ["N", 0.3333, 0.5, 0.4942], ["N", 0.5, 0.8333, 0.4942], ["N", 0.5, 0.3333, 0.4942], ["N", 0.6667, 0.6667, 0.4942], ["N", 0.8333, 1.0, 0.4942], ["N", 0.6667, 0.1667, 0.4942], ["N", 0.8333, 0.5, 0.4942], ["N", 0.0, 0.8333, 0.4942], ["N", 1.0, 0.3333, 0.4942], ["Ga", 0.1667, 0.6667, 0.4507], ["Ga", 0.3333, 1.0, 0.4507], ["Ga", 0.1667, 0.1667, 0.4507], ["Ga", 0.3333, 0.5, 0.4507], ["Ga", 0.5, 0.8333, 0.4507], ["Ga", 0.5, 0.3333, 0.4507], ["Ga", 0.6667, 0.6667, 0.4507], ["Ga", 0.8333, 1.0, 0.4507], ["Ga", 0.6667, 0.1667, 0.4507], ["Ga", 0.8333, 0.5, 0.4507], ["Ga", 0.0, 0.8333, 0.4507], ["Ga", 1.0, 0.3333, 0.4507], ["N", 0.0, 0.5, 0.4365], ["N", 0.1667, 0.8333, 0.4365], ["N", 0.0, 0.0, 0.4365], ["N", 0.1667, 0.3333, 0.4365], ["N", 0.3333, 0.6667, 0.4365], ["N", 0.3333, 0.1667, 0.4365], ["N", 0.5, 0.5, 0.4365], ["N", 0.6667, 0.8333, 0.4365], ["N", 0.5, 0.0, 0.4365], ["N", 0.6667, 0.3333, 0.4365], ["N", 0.8333, 0.6667, 0.4365], ["N", 0.8333, 0.1667, 0.4365], ["Ga", 0.0, 0.5, 0.393], ["Ga", 0.1667, 0.8333, 0.393], ["Ga", 0.0, 0.0, 0.393], ["Ga", 0.1667, 0.3333, 0.393], ["Ga", 0.3333, 0.6667, 0.393], ["Ga", 0.3333, 0.1667, 0.393], ["Ga", 0.5, 0.5, 0.393], ["Ga", 0.6667, 0.8333, 0.393], ["Ga", 0.5, 0.0, 0.393], ["Ga", 0.6667, 0.3333, 0.393], ["Ga", 0.8333, 0.6667, 0.393], ["Ga", 0.8333, 0.1667, 0.393], ["N", 0.1667, 0.6667, 0.3787], ["N", 0.3333, 1.0, 0.3787], ["N", 0.1667, 0.1667, 0.3787], ["N", 0.3333, 0.5, 0.3787], ["N", 0.5, 0.8333, 0.3787], ["N", 0.5, 0.3333, 0.3787], ["N", 0.6667, 0.6667, 0.3787], ["N", 0.8333, 1.0, 0.3787], ["N", 0.6667, 0.1667, 0.3787], ["N", 0.8333, 0.5, 0.3787], ["N", 0.0, 0.8333, 0.3787], ["N", 1.0, 0.3333, 0.3787], ["H", 0.3333, 1.0, 0.356], ["H", 0.1667, 0.1667, 0.356], ["H", 0.3333, 0.5, 0.356], ["H", 0.5, 0.8333, 0.356], ["H", 0.6667, 0.6667, 0.356], ["H", 0.6667, 0.1667, 0.356], ["H", 0.8333, 0.5, 0.356], ["H", 0.0, 0.8333, 0.356], ["H", 1.0, 0.3333, 0.356], ["Ga", 0.0021, 0.4973, 0.003], ["Ga", 0.1544, 0.8213, 0.9974], ["Ga", 0.0033, 0.0003, 0.999], ["Ga", 0.1666, 0.3356, 0.0016], ["Ga", 0.336, 0.677, 0.0002], ["Ga", 0.3345, 0.1659, 0.0011], ["Ga", 0.4986, 0.5009, 0.0009], ["Ga", 0.6611, 0.8254, 0.9983], ["Ga", 0.51, 0.0033, 0.9998], ["Ga", 0.6679, 0.3359, 0.999], ["Ga", 0.8303, 0.6682, 0.9982], ["Ga", 0.8356, 0.1676, 0.0014], ["N", 0.1661, 0.6657, 0.0161], ["N", 0.3322, 0.9943, 0.011], ["N", 0.1675, 0.166, 0.0148], ["N", 0.3336, 0.505, 0.0134], ["N", 0.506, 0.8377, 0.0151], ["N", 0.5007, 0.3331, 0.0147], ["N", 0.6656, 0.6651, 0.0147], ["N", 0.8314, 0.9949, 0.0118], ["N", 0.6693, 0.1715, 0.0143], ["N", 0.8342, 0.5019, 0.0127], ["N", 0.9963, 0.8332, 0.0138], ["N", 0.9995, 0.3298, 0.0166], ["Ga", 0.1672, 0.6673, 0.0583], ["Ga", 0.3326, 0.9981, 0.0566], ["Ga", 0.1664, 0.1661, 0.058], ["Ga", 0.3335, 0.5012, 0.0576], ["Ga", 0.5012, 0.8337, 0.058], ["Ga", 0.5004, 0.3335, 0.0579], ["Ga", 0.6671, 0.667, 0.0577], ["Ga", 0.833, 0.9983, 0.0568], ["Ga", 0.6668, 0.1676, 0.0578], ["Ga", 0.8332, 0.5007, 0.0573], ["Ga", 0.9997, 0.8332, 0.0572], ["Ga", 0.0001, 0.3328, 0.059], ["N", 0.0, 0.5, 0.072], ["N", 0.1667, 0.8333, 0.072], ["N", 0.0, 0.0, 0.072], ["N", 0.1667, 0.3333, 0.072], ["N", 0.3333, 0.6667, 0.072], ["N", 0.3333, 0.1667, 0.072], ["N", 0.5, 0.5, 0.072], ["N", 0.6667, 0.8333, 0.072], ["N", 0.5, 0.0, 0.072], ["N", 0.6667, 0.3333, 0.072], ["N", 0.8333, 0.6667, 0.072], ["N", 0.8333, 0.1667, 0.072], ["Ga", 0.0, 0.5, 0.1155], ["Ga", 0.1667, 0.8333, 0.1155], ["Ga", 0.0, 0.0, 0.1155], ["Ga", 0.1667, 0.3333, 0.1155], ["Ga", 0.3333, 0.6667, 0.1155], ["Ga", 0.3333, 0.1667, 0.1155], ["Ga", 0.5, 0.5, 0.1155], ["Ga", 0.6667, 0.8333, 0.1155], ["Ga", 0.5, 0.0, 0.1155], ["Ga", 0.6667, 0.3333, 0.1155], ["Ga", 0.8333, 0.6667, 0.1155], ["Ga", 0.8333, 0.1667, 0.1155], ["N", 0.1667, 0.6667, 0.1298], ["N", 0.3333, 1.0, 0.1298], ["N", 0.1667, 0.1667, 0.1298], ["N", 0.3333, 0.5, 0.1298], ["N", 0.5, 0.8333, 0.1298], ["N", 0.5, 0.3333, 0.1298], ["N", 0.6667, 0.6667, 0.1298], ["N", 0.8333, 1.0, 0.1298], ["N", 0.6667, 0.1667, 0.1298], ["N", 0.8333, 0.5, 0.1298], ["N", 0.0, 0.8333, 0.1298], ["N", 1.0, 0.3333, 0.1298], ["Ga", 0.1667, 0.6667, 0.1733], ["Ga", 0.3333, 1.0, 0.1733], ["Ga", 0.1667, 0.1667, 0.1733], ["Ga", 0.3333, 0.5, 0.1733], ["Ga", 0.5, 0.8333, 0.1733], ["Ga", 0.5, 0.3333, 0.1733], ["Ga", 0.6667, 0.6667, 0.1733], ["Ga", 0.8333, 1.0, 0.1733], ["Ga", 0.6667, 0.1667, 0.1733], ["Ga", 0.8333, 0.5, 0.1733], ["Ga", 0.0, 0.8333, 0.1733], ["Ga", 1.0, 0.3333, 0.1733], ["N", 0.0, 0.5, 0.1875], ["N", 0.1667, 0.8333, 0.1875], ["N", 0.0, 0.0, 0.1875], ["N", 0.1667, 0.3333, 0.1875], ["N", 0.3333, 0.6667, 0.1875], ["N", 0.3333, 0.1667, 0.1875], ["N", 0.5, 0.5, 0.1875], ["N", 0.6667, 0.8333, 0.1875], ["N", 0.5, 0.0, 0.1875], ["N", 0.6667, 0.3333, 0.1875], ["N", 0.8333, 0.6667, 0.1875], ["N", 0.8333, 0.1667, 0.1875], ["Ga", 0.0, 0.5, 0.231], ["Ga", 0.1667, 0.8333, 0.231], ["Ga", 0.0, 0.0, 0.231], ["Ga", 0.1667, 0.3333, 0.231], ["Ga", 0.3333, 0.6667, 0.231], ["Ga", 0.3333, 0.1667, 0.231], ["Ga", 0.5, 0.5, 0.231], ["Ga", 0.6667, 0.8333, 0.231], ["Ga", 0.5, 0.0, 0.231], ["Ga", 0.6667, 0.3333, 0.231], ["Ga", 0.8333, 0.6667, 0.231], ["Ga", 0.8333, 0.1667, 0.231], ["N", 0.1667, 0.6667, 0.2453], ["N", 0.3333, 1.0, 0.2453], ["N", 0.1667, 0.1667, 0.2453], ["N", 0.3333, 0.5, 0.2453], ["N", 0.5, 0.8333, 0.2453], ["N", 0.5, 0.3333, 0.2453], ["N", 0.6667, 0.6667, 0.2453], ["N", 0.8333, 1.0, 0.2453], ["N", 0.6667, 0.1667, 0.2453], ["N", 0.8333, 0.5, 0.2453], ["N", 0.0, 0.8333, 0.2453], ["N", 1.0, 0.3333, 0.2453], ["H", 0.3333, 1.0, 0.268], ["H", 0.1667, 0.1667, 0.268], ["H", 0.3333, 0.5, 0.268], ["H", 0.5, 0.8333, 0.268], ["H", 0.6667, 0.6667, 0.268], ["H", 0.6667, 0.1667, 0.268], ["H", 0.8333, 0.5, 0.268], ["H", 0.0, 0.8333, 0.268], ["H", 1.0, 0.3333, 0.268], ["Be", 0.4135, 0.861, 0.6833], ["O", 0.1525, 0.5959, 0.9159], ["N", 0.3967, 0.891, 0.7215], ["Be", 0.4313, 0.8962, 0.8952], ["Be", 0.1511, 0.8967, 0.6978], ["Be", 0.4093, 0.5696, 0.7488], ["O", 0.1741, 0.7557, 0.8223], ["Be", 0.8247, 0.6985, 0.8451], ["O", 0.4498, 0.4083, 0.8094], ["O", 0.6856, 0.8067, 0.6663], ["O", 0.8639, 0.6879, 0.7618], ["Be", 0.2294, 0.7687, 0.725], ["O", 0.8994, 0.7988, 0.818], ["Be", 0.396, 0.048, 0.7221], ["Lu", 0.4983, 0.6377, 0.8127], ["O", 0.3804, 0.9012, 0.7864], ["Lu", 0.8846, 0.4459, 0.8798], ["N", 0.2528, 0.0555, 0.7133], ["Be", 0.6097, 0.4601, 0.8207], ["Be", 0.0028, 0.481, 0.9306], ["O", 0.6916, 0.6416, 0.7124], ["N", 0.0735, 0.0918, 0.8105], ["O", 0.0566, 0.0311, 0.9577], ["Be", 0.8965, 0.8213, 0.7838], ["Be", 0.7677, 0.9524, 0.8154], ["O", 0.1593, 0.6012, 0.7241], ["O", 0.0759, 0.5485, 0.781], ["Be", 0.9119, 0.1716, 0.908], ["N", 0.655, 0.376, 0.8968], ["N", 0.6565, 0.3135, 0.6679], ["Be", 0.5572, 0.8646, 0.8502], ["Be", 0.2762, 0.8968, 0.8095], ["O", 0.6011, 0.8805, 0.816], ["Be", 0.6062, 0.7088, 0.7299], ["Lu", 0.2216, 0.329, 0.7944], ["O", 0.8128, 0.9275, 0.7827], ["N", 0.2834, 0.4855, 0.8792], ["O", 0.0489, 0.477, 0.9639], ["Be", 0.1634, 0.6099, 0.8106], ["O", 0.9795, 0.0596, 0.9013], ["O", 0.0129, 0.1982, 0.7643], ["Be", 0.5261, 0.5031, 0.7013], ["Be", 0.9362, 0.6834, 0.9421], ["Be", 0.9665, 0.8069, 0.8817], ["N", 0.3148, 0.8913, 0.9173], ["O", 0.5343, 0.5518, 0.6656], ["O", 0.7478, 0.0851, 0.9098], ["O", 0.8483, 0.1889, 0.9604], ["Be", 0.2936, 0.7295, 0.9206], ["Be", 0.8748, 0.9634, 0.8728], ["Be", 0.8919, 0.3274, 0.7161], ["Be", 0.025, 0.6061, 0.7117], ["Lu", 0.8512, 0.4773, 0.777], ["O", 0.1976, 0.8932, 0.6649], ["Be", 0.708, 0.0948, 0.9429], ["Be", 0.6824, 0.0861, 0.8796], ["N", 0.5513, 0.6853, 0.7655], ["N", 0.0301, 0.0692, 0.6707], ["Be", 0.7446, 0.5944, 0.7393], ["Lu", 0.4829, 0.3996, 0.8825], ["O", 0.7997, 0.6743, 0.9568], ["Be", 0.1075, 0.2847, 0.7355], ["O", 0.4801, 0.1933, 0.8545], ["O", 0.4582, 0.5986, 0.7131], ["O", 0.0153, 0.8373, 0.9156], ["Be", 0.1764, 0.0564, 0.7925], ["Be", 0.1598, 0.8455, 0.9295], ["N", 0.2421, 0.4473, 0.7514], ["Be", 0.3468, 0.029, 0.6671], ["O", 0.5775, 0.1083, 0.8119], ["O", 0.9402, 0.6671, 0.8631], ["N", 0.8533, 0.0498, 0.8452], ["O", 0.2849, 0.0445, 0.817], ["Be", 0.5436, 0.9661, 0.7967], ["Be", 0.0163, 0.1546, 0.8337], ["O", 0.8114, 0.7995, 0.8745], ["Be", 0.4379, 0.6322, 0.8884], ["O", 0.8096, 0.614, 0.6645], ["O", 0.0667, 0.5303, 0.8478], ["Be", 0.9817, 0.0471, 0.7784], ["Be", 0.0683, 0.6726, 0.8464], ["O", 0.6553, 0.5813, 0.8439], ["Be", 0.3254, 0.2384, 0.7209], ["O", 0.5175, 0.4938, 0.9594], ["Be", 0.584, 0.9491, 0.7254], ["O", 0.1136, 0.3126, 0.8404], ["Be", 0.1625, 0.6449, 0.9559], ["N", 0.3763, 0.7044, 0.6693], ["O", 0.3474, 0.175, 0.6624], ["Be", 0.7871, 0.4639, 0.6788], ["Be", 0.4928, 0.3431, 0.9563], ["Be", 0.5691, 0.3151, 0.7322], ["O", 0.611, 0.9891, 0.7622], ["N", 0.3396, 0.7343, 0.96], ["O", 0.3386, 0.2174, 0.9603], ["Be", 0.4793, 0.7473, 0.9434], ["O", 0.8868, 0.5239, 0.9265], ["Be", 0.1583, 0.4646, 0.902], ["Be", 0.7117, 0.6674, 0.6769], ["Be", 0.402, 0.9054, 0.9474], ["N", 0.9977, 0.3408, 0.9115], ["N", 0.0551, 0.9427, 0.7657], ["O", 0.615, 0.7668, 0.9576], ["Be", 0.6699, 0.1588, 0.7431], ["Be", 0.1882, 0.486, 0.8476], ["O", 0.853, 0.2467, 0.8062], ["O", 0.1586, 0.3664, 0.6616], ["Be", 0.9986, 0.9633, 0.9276], ["Be", 0.5366, 0.0883, 0.8454], ["Be", 0.7223, 0.4152, 0.9294], ["Be", 0.6205, 0.2649, 0.8726], ["O", 0.5657, 0.6005, 0.9026], ["Be", 0.6481, 0.1473, 0.6762], ["N", 0.0787, 0.7667, 0.7193], ["Be", 0.8356, 0.1858, 0.839], ["O", 0.7788, 0.1362, 0.6606], ["O", 0.6843, 0.1046, 0.7107], ["Lu", 0.819, 0.0159, 0.6904], ["N", 0.4841, 0.0126, 0.6661], ["O", 0.6978, 0.4431, 0.7447], ["O", 0.0612, 0.9477, 0.8626], ["N", 0.0931, 0.7465, 0.9589], ["O", 0.1399, 0.2981, 0.9608], ["O", 0.9953, 0.2747, 0.7086], ["N", 0.6901, 0.3858, 0.809], ["O", 0.2792, 0.185, 0.7668], ["Be", 0.32, 0.134, 0.8501], ["Be", 0.081, 0.2366, 0.6827], ["Be", 0.6657, 0.864, 0.7629], ["Be", 0.6415, 0.6408, 0.9474], ["O", 0.8317, 0.2907, 0.7502], ["Be", 0.1602, 0.5332, 0.7559], ["O", 0.555, 0.0132, 0.9579], ["Be", 0.5015, 0.2855, 0.6788], ["O", 0.674, 0.8717, 0.7245], ["Be", 0.1898, 0.1205, 0.6854], ["Be", 0.1846, 0.0494, 0.7462], ["O", 0.2772, 0.5573, 0.8164], ["Be", 0.0097, 0.3124, 0.9501], ["Be", 0.5143, 0.6887, 0.675], ["Be", 0.0176, 0.9444, 0.8297], ["O", 0.537, 0.7223, 0.8595], ["Be", 0.1191, 0.0839, 0.8807], ["Be", 0.6505, 0.6893, 0.8744], ["O", 0.6341, 0.3379, 0.9579], ["Lu", 0.4779, 0.2179, 0.7915], ["N", 0.4776, 0.3455, 0.7095], ["Be", 0.1843, 0.1877, 0.9565], ["N", 0.2638, 0.2133, 0.8724], ["O", 0.1991, 0.2542, 0.7092], ["N", 0.7416, 0.2343, 0.8583], ["O", 0.903, 0.4659, 0.7003], ["Be", 0.2179, 0.328, 0.8669], ["Be", 0.9, 0.2377, 0.7744], ["N", 0.5272, 0.9707, 0.8675], ["Be", 0.4492, 0.9616, 0.7563], ["Lu", 0.2493, 0.5067, 0.6973], ["Be", 0.7185, 0.2604, 0.8193], ["Be", 0.0087, 0.8008, 0.7467], ["N", 0.5159, 0.155, 0.7463], ["O", 0.441, 0.7542, 0.9089]]}, "structure_after_r2scan": {"lattice_angstrom": [[9.567, 5.524, 0.0], [-9.567, 5.524, 0.0], [0.0, 0.0, 44.963]], "sites_fractional": [["Ga", 0.0022, 0.4996, 0.6165], ["Ga", 0.1666, 0.8399, 0.6249], ["Ga", 0.0064, 0.013, 0.6299], ["Ga", 0.1701, 0.3389, 0.6225], ["Ga", 0.3421, 0.6753, 0.628], ["Ga", 0.3352, 0.172, 0.621], ["Ga", 0.5042, 0.505, 0.6242], ["Ga", 0.6724, 0.8331, 0.624], ["Ga", 0.5008, 0.0014, 0.625], ["Ga", 0.6632, 0.3263, 0.6265], ["Ga", 0.8347, 0.6618, 0.6245], ["Ga", 0.8254, 0.1633, 0.6221], ["N", 0.1703, 0.6712, 0.6117], ["N", 0.3324, 0.0014, 0.6087], ["N", 0.1677, 0.1708, 0.6095], ["N", 0.3382, 0.5075, 0.6103], ["N", 0.5065, 0.8368, 0.6102], ["N", 0.5041, 0.3396, 0.6099], ["N", 0.6715, 0.6672, 0.6094], ["N", 0.838, 0.0005, 0.6105], ["N", 0.6622, 0.1666, 0.608], ["N", 0.8329, 0.4958, 0.6096], ["N", 0.9981, 0.8372, 0.6125], ["N", 0.9976, 0.3307, 0.6089], ["Ga", 0.1701, 0.6699, 0.5664], ["Ga", 0.3341, 0.0002, 0.5661], ["Ga", 0.1658, 0.166, 0.5664], ["Ga", 0.335, 0.502, 0.5669], ["Ga", 0.5014, 0.8345, 0.567], ["Ga", 0.5012, 0.3348, 0.5664], ["Ga", 0.6671, 0.6669, 0.5663], ["Ga", 0.8344, 0.9992, 0.567], ["Ga", 0.6651, 0.1664, 0.5659], ["Ga", 0.8309, 0.499, 0.5658], ["Ga", 0.9996, 0.8351, 0.5679], ["Ga", 0.9993, 0.3311, 0.5652], ["N", 0.0, 0.5, 0.552], ["N", 0.1667, 0.8333, 0.552], ["N", 0.0, 0.0, 0.552], ["N", 0.1667, 0.3333, 0.552], ["N", 0.3333, 0.6667, 0.552], ["N", 0.3333, 0.1667, 0.552], ["N", 0.5, 0.5, 0.552], ["N", 0.6667, 0.8333, 0.552], ["N", 0.5, 0.0, 0.552], ["N", 0.6667, 0.3333, 0.552], ["N", 0.8333, 0.6667, 0.552], ["N", 0.8333, 0.1667, 0.552], ["Ga", 0.0, 0.5, 0.5085], ["Ga", 0.1667, 0.8333, 0.5085], ["Ga", 0.0, 0.0, 0.5085], ["Ga", 0.1667, 0.3333, 0.5085], ["Ga", 0.3333, 0.6667, 0.5085], ["Ga", 0.3333, 0.1667, 0.5085], ["Ga", 0.5, 0.5, 0.5085], ["Ga", 0.6667, 0.8333, 0.5085], ["Ga", 0.5, 0.0, 0.5085], ["Ga", 0.6667, 0.3333, 0.5085], ["Ga", 0.8333, 0.6667, 0.5085], ["Ga", 0.8333, 0.1667, 0.5085], ["N", 0.1667, 0.6667, 0.4942], ["N", 0.3333, 1.0, 0.4942], ["N", 0.1667, 0.1667, 0.4942], ["N", 0.3333, 0.5, 0.4942], ["N", 0.5, 0.8333, 0.4942], ["N", 0.5, 0.3333, 0.4942], ["N", 0.6667, 0.6667, 0.4942], ["N", 0.8333, 1.0, 0.4942], ["N", 0.6667, 0.1667, 0.4942], ["N", 0.8333, 0.5, 0.4942], ["N", 0.0, 0.8333, 0.4942], ["N", 1.0, 0.3333, 0.4942], ["Ga", 0.1667, 0.6667, 0.4507], ["Ga", 0.3333, 1.0, 0.4507], ["Ga", 0.1667, 0.1667, 0.4507], ["Ga", 0.3333, 0.5, 0.4507], ["Ga", 0.5, 0.8333, 0.4507], ["Ga", 0.5, 0.3333, 0.4507], ["Ga", 0.6667, 0.6667, 0.4507], ["Ga", 0.8333, 1.0, 0.4507], ["Ga", 0.6667, 0.1667, 0.4507], ["Ga", 0.8333, 0.5, 0.4507], ["Ga", 0.0, 0.8333, 0.4507], ["Ga", 1.0, 0.3333, 0.4507], ["N", 0.0, 0.5, 0.4365], ["N", 0.1667, 0.8333, 0.4365], ["N", 0.0, 0.0, 0.4365], ["N", 0.1667, 0.3333, 0.4365], ["N", 0.3333, 0.6667, 0.4365], ["N", 0.3333, 0.1667, 0.4365], ["N", 0.5, 0.5, 0.4365], ["N", 0.6667, 0.8333, 0.4365], ["N", 0.5, 0.0, 0.4365], ["N", 0.6667, 0.3333, 0.4365], ["N", 0.8333, 0.6667, 0.4365], ["N", 0.8333, 0.1667, 0.4365], ["Ga", 0.0, 0.5, 0.393], ["Ga", 0.1667, 0.8333, 0.393], ["Ga", 0.0, 0.0, 0.393], ["Ga", 0.1667, 0.3333, 0.393], ["Ga", 0.3333, 0.6667, 0.393], ["Ga", 0.3333, 0.1667, 0.393], ["Ga", 0.5, 0.5, 0.393], ["Ga", 0.6667, 0.8333, 0.393], ["Ga", 0.5, 0.0, 0.393], ["Ga", 0.6667, 0.3333, 0.393], ["Ga", 0.8333, 0.6667, 0.393], ["Ga", 0.8333, 0.1667, 0.393], ["N", 0.1667, 0.6667, 0.3787], ["N", 0.3333, 1.0, 0.3787], ["N", 0.1667, 0.1667, 0.3787], ["N", 0.3333, 0.5, 0.3787], ["N", 0.5, 0.8333, 0.3787], ["N", 0.5, 0.3333, 0.3787], ["N", 0.6667, 0.6667, 0.3787], ["N", 0.8333, 1.0, 0.3787], ["N", 0.6667, 0.1667, 0.3787], ["N", 0.8333, 0.5, 0.3787], ["N", 0.0, 0.8333, 0.3787], ["N", 1.0, 0.3333, 0.3787], ["H", 0.3333, 1.0, 0.356], ["H", 0.1667, 0.1667, 0.356], ["H", 0.3333, 0.5, 0.356], ["H", 0.5, 0.8333, 0.356], ["H", 0.6667, 0.6667, 0.356], ["H", 0.6667, 0.1667, 0.356], ["H", 0.8333, 0.5, 0.356], ["H", 0.0, 0.8333, 0.356], ["H", 1.0, 0.3333, 0.356], ["Ga", 1.0, 0.4951, 0.003], ["Ga", 0.1512, 0.8183, 0.9972], ["Ga", 0.0012, 0.9984, 0.9992], ["Ga", 0.165, 0.334, 0.0015], ["Ga", 0.3343, 0.676, 0.0001], ["Ga", 0.3324, 0.164, 0.0013], ["Ga", 0.4975, 0.4997, 0.0005], ["Ga", 0.6586, 0.8222, 0.9978], ["Ga", 0.5087, 0.0019, 0.9998], ["Ga", 0.6658, 0.3342, 0.9991], ["Ga", 0.8274, 0.6663, 0.9975], ["Ga", 0.8337, 0.1659, 0.0014], ["N", 0.1641, 0.6638, 0.0161], ["N", 0.3306, 0.9925, 0.0111], ["N", 0.1656, 0.1646, 0.015], ["N", 0.3322, 0.5035, 0.0133], ["N", 0.5049, 0.8363, 0.0151], ["N", 0.4989, 0.3318, 0.0148], ["N", 0.6641, 0.6634, 0.0146], ["N", 0.8293, 0.9929, 0.0118], ["N", 0.668, 0.1703, 0.0144], ["N", 0.8325, 0.5008, 0.0126], ["N", 0.9936, 0.8309, 0.0137], ["N", 0.9982, 0.3281, 0.0166], ["Ga", 0.167, 0.6671, 0.0582], ["Ga", 0.3324, 0.9978, 0.0564], ["Ga", 0.1662, 0.1661, 0.058], ["Ga", 0.3334, 0.501, 0.0573], ["Ga", 0.5012, 0.8337, 0.0578], ["Ga", 0.5002, 0.3335, 0.0578], ["Ga", 0.667, 0.6668, 0.0575], ["Ga", 0.8325, 0.9979, 0.0567], ["Ga", 0.6666, 0.1675, 0.0577], ["Ga", 0.8329, 0.5008, 0.057], ["Ga", 0.9991, 0.8327, 0.057], ["Ga", 1.0, 0.3327, 0.0589], ["N", 0.0, 0.5, 0.072], ["N", 0.1667, 0.8333, 0.072], ["N", 0.0, 0.0, 0.072], ["N", 0.1667, 0.3333, 0.072], ["N", 0.3333, 0.6667, 0.072], ["N", 0.3333, 0.1667, 0.072], ["N", 0.5, 0.5, 0.072], ["N", 0.6667, 0.8333, 0.072], ["N", 0.5, 0.0, 0.072], ["N", 0.6667, 0.3333, 0.072], ["N", 0.8333, 0.6667, 0.072], ["N", 0.8333, 0.1667, 0.072], ["Ga", 0.0, 0.5, 0.1155], ["Ga", 0.1667, 0.8333, 0.1155], ["Ga", 0.0, 0.0, 0.1155], ["Ga", 0.1667, 0.3333, 0.1155], ["Ga", 0.3333, 0.6667, 0.1155], ["Ga", 0.3333, 0.1667, 0.1155], ["Ga", 0.5, 0.5, 0.1155], ["Ga", 0.6667, 0.8333, 0.1155], ["Ga", 0.5, 0.0, 0.1155], ["Ga", 0.6667, 0.3333, 0.1155], ["Ga", 0.8333, 0.6667, 0.1155], ["Ga", 0.8333, 0.1667, 0.1155], ["N", 0.1667, 0.6667, 0.1298], ["N", 0.3333, 1.0, 0.1298], ["N", 0.1667, 0.1667, 0.1298], ["N", 0.3333, 0.5, 0.1298], ["N", 0.5, 0.8333, 0.1298], ["N", 0.5, 0.3333, 0.1298], ["N", 0.6667, 0.6667, 0.1298], ["N", 0.8333, 1.0, 0.1298], ["N", 0.6667, 0.1667, 0.1298], ["N", 0.8333, 0.5, 0.1298], ["N", 0.0, 0.8333, 0.1298], ["N", 1.0, 0.3333, 0.1298], ["Ga", 0.1667, 0.6667, 0.1733], ["Ga", 0.3333, 1.0, 0.1733], ["Ga", 0.1667, 0.1667, 0.1733], ["Ga", 0.3333, 0.5, 0.1733], ["Ga", 0.5, 0.8333, 0.1733], ["Ga", 0.5, 0.3333, 0.1733], ["Ga", 0.6667, 0.6667, 0.1733], ["Ga", 0.8333, 1.0, 0.1733], ["Ga", 0.6667, 0.1667, 0.1733], ["Ga", 0.8333, 0.5, 0.1733], ["Ga", 0.0, 0.8333, 0.1733], ["Ga", 1.0, 0.3333, 0.1733], ["N", 0.0, 0.5, 0.1875], ["N", 0.1667, 0.8333, 0.1875], ["N", 0.0, 0.0, 0.1875], ["N", 0.1667, 0.3333, 0.1875], ["N", 0.3333, 0.6667, 0.1875], ["N", 0.3333, 0.1667, 0.1875], ["N", 0.5, 0.5, 0.1875], ["N", 0.6667, 0.8333, 0.1875], ["N", 0.5, 0.0, 0.1875], ["N", 0.6667, 0.3333, 0.1875], ["N", 0.8333, 0.6667, 0.1875], ["N", 0.8333, 0.1667, 0.1875], ["Ga", 0.0, 0.5, 0.231], ["Ga", 0.1667, 0.8333, 0.231], ["Ga", 0.0, 0.0, 0.231], ["Ga", 0.1667, 0.3333, 0.231], ["Ga", 0.3333, 0.6667, 0.231], ["Ga", 0.3333, 0.1667, 0.231], ["Ga", 0.5, 0.5, 0.231], ["Ga", 0.6667, 0.8333, 0.231], ["Ga", 0.5, 0.0, 0.231], ["Ga", 0.6667, 0.3333, 0.231], ["Ga", 0.8333, 0.6667, 0.231], ["Ga", 0.8333, 0.1667, 0.231], ["N", 0.1667, 0.6667, 0.2453], ["N", 0.3333, 1.0, 0.2453], ["N", 0.1667, 0.1667, 0.2453], ["N", 0.3333, 0.5, 0.2453], ["N", 0.5, 0.8333, 0.2453], ["N", 0.5, 0.3333, 0.2453], ["N", 0.6667, 0.6667, 0.2453], ["N", 0.8333, 1.0, 0.2453], ["N", 0.6667, 0.1667, 0.2453], ["N", 0.8333, 0.5, 0.2453], ["N", 0.0, 0.8333, 0.2453], ["N", 1.0, 0.3333, 0.2453], ["H", 0.3333, 1.0, 0.268], ["H", 0.1667, 0.1667, 0.268], ["H", 0.3333, 0.5, 0.268], ["H", 0.5, 0.8333, 0.268], ["H", 0.6667, 0.6667, 0.268], ["H", 0.6667, 0.1667, 0.268], ["H", 0.8333, 0.5, 0.268], ["H", 0.0, 0.8333, 0.268], ["H", 1.0, 0.3333, 0.268], ["Be", 0.41, 0.8554, 0.6839], ["O", 0.1496, 0.5923, 0.9166], ["N", 0.3947, 0.8834, 0.722], ["Be", 0.427, 0.893, 0.8949], ["Be", 0.1483, 0.8901, 0.6982], ["Be", 0.4079, 0.5639, 0.7496], ["O", 0.1719, 0.7496, 0.8229], ["Be", 0.82, 0.6927, 0.8455], ["O", 0.4464, 0.4002, 0.8106], ["O", 0.6824, 0.8013, 0.6667], ["O", 0.8602, 0.6824, 0.7623], ["Be", 0.2275, 0.7628, 0.726], ["O", 0.8947, 0.795, 0.8185], ["Be", 0.3946, 0.041, 0.7224], ["Lu", 0.4958, 0.6304, 0.8136], ["O", 0.3777, 0.895, 0.7867], ["Lu", 0.8799, 0.4393, 0.88], ["N", 0.252, 0.049, 0.7133], ["Be", 0.607, 0.4537, 0.8209], ["Be", 0.9991, 0.4771, 0.9306], ["O", 0.6881, 0.6338, 0.7128], ["N", 0.0733, 0.0893, 0.8105], ["O", 0.0529, 0.0267, 0.9581], ["Be", 0.8917, 0.816, 0.784], ["Be", 0.7663, 0.9465, 0.8157], ["O", 0.156, 0.5951, 0.7252], ["O", 0.0739, 0.5406, 0.7818], ["Be", 0.9102, 0.1669, 0.9079], ["N", 0.6497, 0.3668, 0.8975], ["N", 0.6535, 0.3098, 0.6685], ["Be", 0.5557, 0.8579, 0.8508], ["Be", 0.2729, 0.8905, 0.8096], ["O", 0.5993, 0.8732, 0.8166], ["Be", 0.6041, 0.7022, 0.7305], ["Lu", 0.2213, 0.3236, 0.7952], ["O", 0.8113, 0.9231, 0.7829], ["N", 0.2819, 0.4819, 0.8801], ["O", 0.0452, 0.4734, 0.964], ["Be", 0.1611, 0.603, 0.8114], ["O", 0.9792, 0.0578, 0.9022], ["O", 0.0096, 0.1926, 0.7642], ["Be", 0.5233, 0.4972, 0.7021], ["Be", 0.9315, 0.6789, 0.9418], ["Be", 0.9635, 0.8022, 0.8819], ["N", 0.3112, 0.8876, 0.9173], ["O", 0.5314, 0.5463, 0.666], ["O", 0.7454, 0.0804, 0.9102], ["O", 0.8449, 0.1869, 0.9607], ["Be", 0.2905, 0.7265, 0.9208], ["Be", 0.8822, 0.9595, 0.8724], ["Be", 0.8935, 0.3273, 0.7167], ["Be", 0.0233, 0.6014, 0.7125], ["Lu", 0.8491, 0.4718, 0.7773], ["O", 0.1943, 0.888, 0.6651], ["Be", 0.7054, 0.0924, 0.9429], ["Be", 0.6796, 0.0787, 0.8799], ["N", 0.5512, 0.6784, 0.7662], ["N", 0.0282, 0.0655, 0.6714], ["Be", 0.7406, 0.5877, 0.74], ["Lu", 0.4878, 0.4013, 0.8813], ["O", 0.7948, 0.6696, 0.9562], ["Be", 0.1061, 0.2803, 0.7361], ["O", 0.479, 0.1866, 0.8543], ["O", 0.4569, 0.5953, 0.7133], ["O", 0.0129, 0.8343, 0.9157], ["Be", 0.1739, 0.0508, 0.7927], ["Be", 0.1567, 0.8423, 0.9295], ["N", 0.2417, 0.4424, 0.752], ["Be", 0.3421, 0.025, 0.6679], ["O", 0.5762, 0.1024, 0.8118], ["O", 0.9388, 0.6635, 0.8633], ["N", 0.8527, 0.0437, 0.8456], ["O", 0.2809, 0.038, 0.8171], ["Be", 0.5415, 0.9592, 0.7971], ["Be", 0.0157, 0.1514, 0.834], ["O", 0.8086, 0.7936, 0.8753], ["Be", 0.4318, 0.6285, 0.8889], ["O", 0.8074, 0.6105, 0.6647], ["O", 0.065, 0.5245, 0.8485], ["Be", 0.9801, 0.0434, 0.7785], ["Be", 0.0655, 0.6659, 0.8467], ["O", 0.6515, 0.5725, 0.8446], ["Be", 0.3221, 0.2327, 0.7229], ["O", 0.5111, 0.4877, 0.9593], ["Be", 0.5811, 0.9402, 0.7261], ["O", 0.1137, 0.3081, 0.8414], ["Be", 0.158, 0.6404, 0.9555], ["N", 0.3727, 0.6986, 0.6697], ["O", 0.3449, 0.1712, 0.6629], ["Be", 0.7851, 0.4609, 0.6793], ["Be", 0.488, 0.338, 0.9563], ["Be", 0.5666, 0.3082, 0.7326], ["O", 0.6086, 0.9812, 0.7627], ["N", 0.3358, 0.7318, 0.9601], ["O", 0.3343, 0.2119, 0.9605], ["Be", 0.4752, 0.7439, 0.9435], ["O", 0.883, 0.5199, 0.9266], ["Be", 0.1559, 0.4616, 0.9026], ["Be", 0.7072, 0.6605, 0.6773], ["Be", 0.3996, 0.9041, 0.9473], ["N", 0.9939, 0.337, 0.9118], ["N", 0.0523, 0.9374, 0.7658], ["O", 0.6098, 0.7615, 0.9576], ["Be", 0.6682, 0.1521, 0.7431], ["Be", 0.186, 0.4796, 0.8483], ["O", 0.8501, 0.239, 0.8065], ["O", 0.1576, 0.3614, 0.662], ["Be", 0.9944, 0.9588, 0.9279], ["Be", 0.537, 0.0834, 0.8454], ["Be", 0.719, 0.4105, 0.9297], ["Be", 0.6166, 0.2563, 0.8731], ["O", 0.5703, 0.5997, 0.9051], ["Be", 0.644, 0.1409, 0.6768], ["N", 0.0765, 0.761, 0.72], ["Be", 0.8322, 0.1776, 0.8392], ["O", 0.7755, 0.1309, 0.6609], ["O", 0.6795, 0.0943, 0.711], ["Lu", 0.8146, 0.0094, 0.6907], ["N", 0.4798, 0.0083, 0.6667], ["O", 0.6957, 0.4362, 0.745], ["O", 0.0517, 0.9469, 0.863], ["N", 0.0885, 0.742, 0.9591], ["O", 0.1361, 0.2937, 0.9608], ["O", 0.9988, 0.2777, 0.7091], ["N", 0.6897, 0.3807, 0.8097], ["O", 0.2788, 0.1805, 0.7661], ["Be", 0.3204, 0.1307, 0.8503], ["Be", 0.0798, 0.233, 0.6835], ["Be", 0.6646, 0.8583, 0.7635], ["Be", 0.6319, 0.633, 0.9447], ["O", 0.8284, 0.2837, 0.7503], ["Be", 0.1596, 0.528, 0.7568], ["O", 0.5522, 0.0109, 0.958], ["Be", 0.4979, 0.2818, 0.6795], ["O", 0.6733, 0.8647, 0.7251], ["Be", 0.1884, 0.1175, 0.6868], ["Be", 0.1823, 0.0417, 0.7462], ["O", 0.2756, 0.5518, 0.8172], ["Be", 0.006, 0.3087, 0.9502], ["Be", 0.5091, 0.6807, 0.676], ["Be", 0.0133, 0.9413, 0.8297], ["O", 0.5354, 0.7158, 0.8608], ["Be", 0.1209, 0.0826, 0.8816], ["Be", 0.6498, 0.6909, 0.8771], ["O", 0.6302, 0.3348, 0.9583], ["Lu", 0.4755, 0.2112, 0.7919], ["N", 0.4733, 0.3396, 0.7105], ["Be", 0.1804, 0.1832, 0.9564], ["N", 0.2664, 0.2106, 0.8731], ["O", 0.1961, 0.2471, 0.7099], ["N", 0.738, 0.2265, 0.8585], ["O", 0.9017, 0.4629, 0.7006], ["Be", 0.2174, 0.3233, 0.868], ["Be", 0.8962, 0.2305, 0.7746], ["N", 0.5245, 0.9642, 0.8675], ["Be", 0.4473, 0.9559, 0.7567], ["Lu", 0.2451, 0.4987, 0.6985], ["Be", 0.7169, 0.2536, 0.8197], ["Be", 0.0057, 0.7948, 0.7472], ["N", 0.5146, 0.1482, 0.7465], ["O", 0.4363, 0.7488, 0.9093]]}, "definitions": "The barrier for holes is the channel's valence edge less the insulator's, and that for electrons is the insulator's conduction edge less the channel's. By our own rule, the glass's valence edge passes over one filled level for every 20 anions, which in oxides usually puts it 0.2 to 0.7 eV under the highest, and with nitrogen can put it further. Its conduction edge passes over up to as many empty levels that are spread over fewer than ten atoms.", "run_times": ["r²SCAN and HSE06 on the channel's crystal (4 atoms): 11 s on 16 vCPUs (Intel Xeon).", "melt, quench and vibrations of the glass with PET-MAD, 6 runs (153 atoms): 3,536 to 4,282 s each on 4 vCPUs (AMD EPYC).", "r²SCAN relaxation of the glass in the DFT code, 6 runs (153 atoms): 124 to 313 s each on 16 vCPUs (AMD EPYC, Intel Xeon).", "levels of the glass in the DFT code, once with HSE06 and twice with dielectric-dependent PBE0, 6 runs (153 atoms): 223 to 587 s each on 16 vCPUs (AMD EPYC).", "melt and quench of the insulator on the channel with PET-MAD, 10 runs (329 atoms): 925 to 2,318 s each on 16 vCPUs (AMD EPYC, Intel Xeon).", "r²SCAN relaxation of the stack in the DFT code, 10 runs (419 atoms): 372 to 817 s each on 16 vCPUs (AMD EPYC)."]}